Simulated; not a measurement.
{"formula": "MgMn2(PO4)2", "space_group": "Amm2", "property": "magnetocrystalline anisotropy and orbital moments", "method": {"name": "r²SCAN with spin–orbit coupling, in the projected form, by second variation, without the spins' canting", "program": "dft", "known_error": "On insulators with first-row d³ or high-spin d⁵ ions in our tests, it missed the measured anisotropy by up to 0.35 meV per magnetic atom. On eight of those in the DFT code, second variation missed by up to 0.13 meV, which was half of that crystal's measured value, and gave the wrong sign for one with a tiny anisotropy. r²SCAN has no unique form for spins that can tilt. On 60 random magnets with small cells, in the DFT code but with older PAW data and coarser k-meshes, the spin–orbit part in its multicollinear form, which we trust less, differed from the projected form's by a median of 21%, and had the other sign for 6."}, "notes": ["These values belong to the calculated collinear order, which may well not be the real one, and another order would have others.", "Spin–orbit coupling is added to the collinear state by second variation. In r²SCAN the spin moments within atomic spheres are Mn ±4.14 μB. This calculation leaves out the U, so its moments and gap differ from the ground state's. Without spin–orbit coupling, and on a rough k-mesh, the gap is about 3.2 eV.", "The anisotropy is for 0 K, and includes the dipolar energy.", "The remaining notes are on the crystal's structure and ground state.", "In our tests on oxides of divalent Mn or Ni, the gap in r²SCAN with a U was mostly too narrow, by up to 1.8 eV.", "r²SCAN+U can choose the wrong magnetic order, or give one to a crystal that really has none."], "caution": "Some of these results are doubtful; see the notes after them.", "structure": {"cell": {"a": 6.361, "b": 5.572, "c": 8.35}, "sites": [["Mg", "2a", 0, 0, 0], ["Mn", "4c", 0.268, 0, 0.3364], ["P", "2a", 0, 0, 0.6782], ["P", "2b", 0.5, 0, 0.9716], ["O", "4c", 0.1957, 0, 0.5775], ["O", "4c", 0.2977, 0, 0.0763], ["O", "4d", 0, 0.2204, 0.7988], ["O", "4e", 0.5, 0.227, 0.8671]], "relaxed_in": "r²SCAN+U (U = 1.7 eV on Mn)", "starting_structure": "a calculated one from the Materials Project"}, "values": {"anisotropy_constant_MJ_per_m3": 0.05, "anisotropy_energy_meV_per_magnetic_atom": 0.023, "easy_axis": "c", "hard_axis": "a", "direction_is_clear_of_the_known_error": false}, "ground_state": {"method": "r²SCAN+U", "program": "dft", "energy_above_hull_meV_per_atom": 80, "magnetic_order": "antiferromagnetic"}, "notes_on_the_results": {"notes": ["In the calculated order, spins are opposed in all of the Mn–Mn pairs at 2.95 Å and in all at 3.41 Å. The real crystal's pattern can be another.", "The easiest direction comes out as c. Spins along b cost 0.0229 meV per magnetic atom more, and along a, the hardest, 0.1518. The barrier between the first two is K = 0.050 MJ/m³. K is less than semilocal functionals usually miss by in an insulator, so which direction is easier isn't settled.", "In meV per magnetic atom, the energy along b less that along c is made of +0.0147 from spin–orbit coupling in second variation and +0.0083 from the dipolar fields between the atoms (without a sample's shape). Half the change in each element's spin–orbit energy is Mg +0.0000, Mn +0.0152, P +0.0010, O −0.0012. That splits what two elements cause together equally between them, and would add up to the first part if second order were exact.", "Orbital moments projected on orthogonalised (Löwdin) atomic orbitals are all under 0.002 μB.", "The dipolar part is summed over the spin density of the run without spin–orbit coupling. It leaves out each atom's field on itself, taking an atom to be all the points that lie nearest to it. With touching spheres as the atoms, it would be +0.0012 meV per magnetic atom, in place of +0.0083.", "In its projected form, r²SCAN sees the spin density only along the direction that is being tested, so a tilt of the spins away from that direction has no exchange field. Symmetry lets the spins cant when they lie along some of these directions. The projected form leaves out the energy of that canting, which can exceed the whole anisotropy, and reverse its sign. Second variation in the multicollinear form, which includes canting but can also give an ion a false anisotropy, above all one of spin ½, would make the whole energy along b less that along c +0.0316 meV per magnetic atom, in place of +0.0229.", "The finest k-mesh has 512 points, with a smearing of 0.05 eV. The directions are compared by their free energies at that smearing. The PAW data and the cutoff, of 594 eV, are the defaults of the DFT code.", "The remaining notes are on the crystal's structure and ground state.", "Another structure of this formula, one from the Materials Project in space group P-1, lies 47 meV per atom below the crystal."]}, "run_times": {"this_property": ["r²SCAN single point (13 atoms, 64 k-points, spin-polarised): 24 s on 4 vCPUs (Intel Xeon).", "NumPy and SciPy, dipolar sum over the spin density: 9 s on 4 vCPUs (Intel Xeon).", "r²SCAN single point with force-theorem magnetic anisotropy, continued from the converged state, 3 runs (13 atoms, 64 k-points, spin-polarised): from 48 s to 3.2 min (512-point k-mesh for the non-self-consistent bands) on 4 vCPUs (Intel Xeon), summing to 6.8 min.", "Together these used 29 vCPU-minutes."]}}